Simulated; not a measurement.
{"formula": "Ba2Cu5F14", "space_group": "C2/c", "property": "pair of antisites", "of": {"defect": "Ba and Cu on each other's sites", "charge": 0}, "method": {"name": "r²SCAN supercell, relaxed in a fixed cell", "program": "dft", "known_error": "It wasn't checked against measurement; in our tests larger cells changed it by up to 0.52 eV, and may change it by more where the two atoms aren't neighbours or leave their sites."}, "notes": ["Two nearby atoms of unlike elements, from among Ba and Cu, were exchanged in an antiferromagnetic supercell of 126 atoms that repeats every 10.4 Å, and all atoms were relaxed in the fixed cell.", "Only the neutral defect was calculated, though in a crystal with a gap a charged one may cost less.", "An element's sites are numbered in the order in which the structure lists them.", "The remaining notes are on the crystal's structure and ground state.", "r²SCAN can choose the wrong magnetic order, or give one to a crystal that really has none."], "caution": "The crystal's structure or ground state is in some doubt; see the notes after the results.", "values": {"energy_to_exchange_two_nearby_atoms_eV": 2.41}, "structure": {"cell": {"a": 18.123, "b": 6.637, "c": 10.358, "beta": 117.19}, "sites": [["Ba", "8f", 0.1628, 0.1165, 0.1299], ["Cu", "4e", 0, 0.1471, 0.25], ["Cu", "8f", 0.0353, 0.3592, 0.6399], ["Cu", "8f", 0.1751, 0.3808, 0.4921], ["F", "8f", 0.0314, 0.0742, 0.6412], ["F", "8f", 0.0364, 0.3526, 0.1327], ["F", "8f", 0.0769, 0.3711, 0.8883], ["F", "8f", 0.1094, 0.1482, 0.3955], ["F", "8f", 0.1409, 0.3407, 0.6408], ["F", "8f", 0.2223, 0.3654, 0.3633], ["F", "8f", 0.2506, 0.4211, 0.1059]], "relaxed_in": "r²SCAN", "starting_structure": "a measured one from the Crystallography Open Database"}, "ground_state": {"method": "r²SCAN", "program": "dft", "energy_above_hull_meV_per_atom": 0, "magnetic_order": "antiferromagnetic"}, "notes_on_the_results": {"notes": ["The cheapest pair is Ba–Cu2 (3.94 Å), whose exchange takes 2.41 eV.", "The mean distance to the atoms that were nearest to each site goes from 2.74 to 2.60 Å with Cu on Ba's site (8 F, which end at 1.79 to 3.49 Å) and from 1.91 to 2.55 Å with Ba on Cu2's site (4 F, which end at 2.44 to 2.66 Å). Those atoms are each site's nearest before the swap, and needn't be so afterwards. The distances that shorten by 0.4 Å or more, to under 3.6 Å, are 2 Cu–F from 2.70 to 1.84 Å, 1 Ba–F from 3.26 to 2.72 Å, 1 Ba–F from 3.46 to 2.76 Å, 2 Cu–F from 2.68 to 2.02 Å, 2 Ba–F from 3.64 to 2.91 Å, 1 Ba–F from 3.87 to 3.20 Å and 13 more, which may include new bonds. In all, 1 Cu, 1 Ba and 3 F move by 0.6 to 1.8 Å.", "The exchanged atoms' moments: Cu +0.7 μB, against −0.7 on its own site. Each is counted in a sphere whose size follows the atom's shortest bond, so part of a change can come from that. It has a net moment of 2.00 μB. The crystal's gap in r²SCAN is 1.19 eV, and the swap leaves no level deep in it, and no free electrons or holes. Its empty levels lie down to about 0.2 eV under the conduction band.", "A learned potential (PET-OMat) gave DFT its first guesses. It also pushed the atoms around this pair to look for other minima, and the lowest that it reached in that way led DFT to a higher form. Also relaxed: Ba–Cu2 (3.76 Å) from its first guess, 0.16 eV higher; Ba–Cu1 (4.08 Å), 0.21 eV higher; Ba–Cu2 (3.76 Å) from a pushed guess, 0.28 eV higher; Ba–Cu3 (4.05 Å) from its first guess, 0.38 eV higher; Ba–Cu2 (3.94 Å) from a pushed guess, 0.39 eV higher; Ba–Cu3 (4.01 Å) from its first guess, 0.39 eV higher; Ba–Cu2 (4.20 Å) from a pushed guess, 0.41 eV higher; Ba–Cu3 (4.05 Å) from a pushed guess, 0.49 eV higher; Ba–Cu2 (4.20 Å) from its first guess, 0.56 eV higher; Ba–Cu3 (3.67 Å), 0.62 eV higher; Ba–Cu1 (3.69 Å), 0.63 eV higher; Ba–Cu3 (4.01 Å) from a pushed guess, 0.65 eV higher; and 2 more.", "The remaining notes are on the crystal's structure and ground state.", "Without a U, the gap in r²SCAN of a compound with moments on an open d shell can be several times too narrow."]}, "run_times": {"this_property": ["The learned potential PET-OMat, relaxations of a supercell with an antisite pair (126 atoms, 9 defect positions): 2.8 min on 16 vCPUs (Intel Xeon).", "r²SCAN relaxation in a fixed cell, 21 runs (126 atoms, 4 k-points, spin-polarised): from 90 s (3 steps) to 3.6 min (8 steps) on 16 vCPUs (AMD EPYC), summing to 50 min.", "r²SCAN single point, 19 runs (spin-polarised): from 21 s (42 atoms, 12 k-points) to 3.4 min (126 atoms, 12 k-points) on 16 vCPUs (AMD EPYC), summing to 25 min.", "Together these used 21 vCPU-hours.", "Its runs, timed or not, include those on the perfect crystal."]}}